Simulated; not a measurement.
{"step": "SiF2I* → SiF2* + I*", "face": "Mo₃Si(110)", "about": "Part of a network of reactions for the thermal atomic layer deposition of Mo3Si on itself. The slab was cut from the crystal at rev-vdW-DF2's lattice (a = 4.891 Å), and is 6.7 Å thick, with its lowest 44% of atoms held and Si outermost. In rev-vdW-DF2 it had the lowest surface energy of 15 endings of 5 low-index faces that aren't polar, each in its smallest cell, at chemical potentials midway between those of the film's equilibria with its two neighbouring solids. In rev-vdW-DF2's tests of this slab with Cl, CO and an adatom, a finer k-mesh than the energies' moved an energy of adsorption by up to 0.008 eV (0.5%), a wider cell (where the site was the same) by 0.005 eV (0.3%), and more held layers by 0.05 eV (3.1%), where the percentages are of those energies' mean size.", "method": "Plane-wave PAW DFT in our DFT code. rev-vdW-DF2 made the structures and vibrations, from starts that learned potentials proposed, and r²SCAN+rVV10, optB88-vdW and RPBE are single points on those structures. optB88-vdW is close kin to rev-vdW-DF2, so their agreement shows little, and RPBE has no dispersion, so it binds large fragments too weakly. A star marks what is adsorbed. Each fragment is alone in its cell on a clean face, where a film that grows is crowded and rough. Energies are electronic, with no zero-point energy unless they say so. The slab is Mo48Si24, with its lowest 32 atoms held, in a cell of 1.35 nm² by 22.5 Å, with a dipole correction. Its k-mesh is 2×2 shifted for structures and 3×3 shifted for energies, which are extrapolated from a Gaussian smearing of 0.2 eV. Each energy had a search for lower electronic states. rev-vdW-DF2's also tested for a magnet, and the other methods have spin only where it found one. Wavenumbers are with the slab held still, so by the reduced mass the stretch of a bond to one of its atoms is too low, by up to about half where that atom is much the lighter. Reactants and products are each at their lowest found, and apart, from runs that aren't among those timed here. Atoms count as bonded within 1.22 times the sum of their covalent radii plus 0.1 Å, and hollows of different stacking aren't told apart.", "search": "The learned potential PET-MAD began 18 scans and 40 guesses with the bonds half made, and refined the lowest, which it also tried at 24 other places. Another learned potential climbed from 32 copies of the lowest tops. DFT tried 2 of the lowest paths, and a lower one may exist. Moves between sites and conformers are taken to be faster than the step. One calculator jumped between all these structures, which is the likely cause of any warning on its trajectory's energy.", "known_errors": ["Against 15 barriers of small molecules on Ru, Rh, Ir and NiAl, derived from measurements (three are those of functionals that match molecular beams, one of them RPBE), the mean absolute error was 0.41 eV (46% of the mean size) in rev-vdW-DF2, 0.50 (55%) in r²SCAN+rVV10, 0.35 (39%) in optB88-vdW and 0.16 (18%) in RPBE. On average rev-vdW-DF2 put the 7 from the gas 0.56 eV (77%) too low, the 5 splittings on the surface 0.29 eV (31%) too low and the 3 recombinations 0.28 eV (22%) too high. In rev-vdW-DF2, 29 differences between them of over 0.2 eV (0.87 on average) were 58% off, and 86% had the right sign. So rev-vdW-DF2 missed our pass mark (0.2 eV and 25%, with differences under 50% off and 85% right in sign). RPBE met it. Trends between faces are barely tested. No measured case had a halogen, a precursor or a large ligand, or was on Mo or a silicide.", "A random 162 steps were searched again on PET-MAD alone, about three times as hard and from another seed. In rev-vdW-DF2 its top was over 0.1 eV lower (about 14% of a typical barrier) in 24, and that much higher in 11. Only 10 of the lower ones were converged saddles that lead to the products, and those were at most 0.5 eV lower.", "As a test of the program alone, VASP made r²SCAN+rVV10 single points on the same structures for 1099 steps of smaller fragments without spin. Its barriers differed from our DFT code's by a mean 0.004 eV (0.6% of their mean size), and by at most 0.03."], "outcome": "The top is a saddle that was converged on DFT's forces, with a negative curvature along its mode. DFT relaxations from its two sides gave the structures before and after it. Those could stop at 0.05 eV/Å, so either may be a shelf and no true minimum.", "top_above_the_reactants_eV": {"rev-vdW-DF2": 0.25, "r²SCAN+rVV10": 0.29, "optB88-vdW": 0.25, "RPBE": 0.27, "range": "0.04 eV, 15% of their mean size (0.04 eV without RPBE)"}, "reaction_energy_eV": {"rev-vdW-DF2": 0.2, "r²SCAN+rVV10": 0.18, "optB88-vdW": 0.22, "RPBE": 0.17, "range": "0.05 eV, 26% of their mean size (0.04 eV without RPBE)", "signs": "agree"}, "rates": {"about": "By transition-state theory, at kT/h over the highest in free energy of the top and the two sides, with no tunnelling, diffusion or count of equivalent paths. Where two fragments meet, a constant is per site, and is to be multiplied by both coverages. The adsorbate's atoms vibrate harmonically on a rigid slab, with imaginary modes and those under 50 cm⁻¹ raised to that, which understates the entropy of what is loosely bound.", "°C": [200, 300, 400], "forward": {"rev-vdW-DF2_zero_point_change_to_the_top_eV": -0.01, "rev-vdW-DF2_prefactor_over_the_top_at_300_°C_per_s": "5.3e+12", "log10_rate_constant_per_s": {"rev-vdW-DF2": [10.1, 10.6, 10.9], "r²SCAN+rVV10": [9.7, 10.2, 10.6], "optB88-vdW": [10.2, 10.6, 11.0], "RPBE": [9.9, 10.4, 10.8], "range": [0.5, 0.4, 0.4], "range_without_RPBE": [0.5, 0.4, 0.4]}}, "backward": {"rev-vdW-DF2_zero_point_change_to_the_top_eV": 0.0, "rev-vdW-DF2_prefactor_over_the_top_at_300_°C_per_s": "2.7e+12", "log10_rate_constant_per_s": {"rev-vdW-DF2": [11.9, 12.0, 12.1], "r²SCAN+rVV10": [11.3, 11.5, 11.6], "optB88-vdW": [12.2, 12.2, 12.3], "RPBE": [11.3, 11.5, 11.6], "range": [0.9, 0.7, 0.7], "range_without_RPBE": [0.9, 0.7, 0.7]}}}, "in_rev-vdW-DF2": {"apart": {"SiF2I*": "Si to 1 Mo; I to 1 Mo", "SiF2*": "Si to 1 Mo and 1 Si", "I*": "I to 1 Mo and 1 Si"}, "along_the_path": {"before": {"eV_against_the_top_on_the_structures_mesh": -0.26, "parting_Si2–I4_Å": 2.71, "bonded": "Si to 1 Mo; I to 1 Mo"}, "top": {"eV_against_the_top_on_the_structures_mesh": 0.0, "parting_Si2–I4_Å": 3.94, "bonded": "Si to 1 Mo and 1 Si; I to 1 Mo"}, "after": {"eV_against_the_top_on_the_structures_mesh": -0.07, "parting_Si2–I4_Å": 4.85, "bonded": "Si to 1 Mo and 1 Si; I to 1 Mo and 1 Si"}}, "at_the_top": {"bonds_to_the_slab_Å": {"Si2–Mo(s)": [2.4], "Si2–Si(s)": [2.76], "I4–Mo(s)": [2.83]}, "own_bonds_Å": {"F1–Si2": 1.6, "Si2–F3": 1.6}, "bader_charge_e": -0.43, "bader_charges_e": {"F1": -0.86, "Si2": 1.68, "F3": -0.85, "I4": -0.4}, "work_function_eV": {"clean": 4.7, "with_it": 5.29}, "d_band_centre_of_the_bonded_atoms_when_clean_eV": -0.28, "largest_move_of_a_slab_atom_Å": 0.15, "wavenumbers_cm-1": "23i 28 36 39 74 112 166 195 217 367 829 860", "structure_Å": "F1 0.00 0.00 2.87; Si2 1.15 0.47 1.86; F3 2.10 1.34 2.82; I4 2.14 -3.32 2.32; Mo(s) 1.47 0.11 -0.49; Si(s) -0.16 2.07 0.03; Mo(s) 2.27 -2.99 -0.49"}}, "run_times": ["a search for a fragment's poses with the learned potential PET-MAD (76 atoms): 530 s on 16 vCPUs (Intel Xeon).", "a search for a step's saddles with the learned potential PET-MAD (76 atoms): 467 s on 16 vCPUs (AMD EPYC).", "rev-vdW-DF2 search for a saddle and its ends in our DFT code, with the learned potential PET-MAD choosing the steps, 2 runs (76 atoms): 371 to 527 s each on 16 vCPUs (AMD EPYC, Intel Xeon).", "rev-vdW-DF2 relaxation of a slab in our DFT code (72 atoms): 31 s on 16 vCPUs (AMD EPYC).", "rev-vdW-DF2 single point on a slab in our DFT code, with a search for lower electronic states, 3 runs (72 to 76 atoms): 19 to 287 s each on 16 vCPUs (AMD EPYC).", "r²SCAN+rVV10 single point on a slab in our DFT code, with a search for lower electronic states, 2 runs (72 to 76 atoms): 95 to 134 s each on 16 vCPUs (AMD EPYC).", "optB88-vdW single point on a slab in our DFT code, with a search for lower electronic states, 2 runs (72 to 76 atoms): 30 to 103 s each on 16 vCPUs (AMD EPYC, Intel Xeon).", "RPBE single point on a slab in our DFT code, with a search for lower electronic states, 2 runs (72 to 76 atoms): 39 to 71 s each on 16 vCPUs (AMD EPYC, Intel Xeon).", "searches for saddles and their ends with a learned potential, and not DFT (76 atoms): 16 s on one shared H100.", "rev-vdW-DF2 force constants of an adsorbate by finite differences in our DFT code (76 atoms): 289 s on 16 vCPUs (AMD EPYC)."]}